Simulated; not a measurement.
{"formula": "BaAuGe3", "space_group": "I4mm", "property": "electric field gradients and quadrupole couplings", "method": {"name": "r²SCAN", "program": "dft", "known_error": "These runs use's own PAW data, which differ from the ground state's."}, "notes": ["The gradients are for atoms at rest. Vzz is the tensor's principal value of largest size. A coupling is the size of eQVzz/h, for the isotope's tabulated quadrupole moment Q (Stone, IAEA, INDC(NDS)-0833, 2021). A site's number counts its element's sites in the structure's order.", "Spin–orbit coupling is left out, which can move the gradients at and beside Au. In our tests it moved some heavy elements' by next to nothing, and Bi's in Bi₂Se₃ by over half."], "caution": "Some of these results are doubtful; see the notes after them.", "structure": {"cell": {"a": 4.694, "c": 10.323}, "sites": [["Ba", "2a", 0, 0, 0], ["Au", "2a", 0, 0, 0.3597], ["Ge", "2a", 0, 0, 0.6153], ["Ge", "4b", 0, 0.5, 0.2454]], "relaxed_in": "r²SCAN", "starting_structure": "a calculated one from the Open Quantum Materials Database"}, "values": {"sites": {"Ba": {"Vzz_1e21_V_per_m2": 2.21, "asymmetry": 0.0, "isotope": "137Ba", "quadrupole_coupling_size_MHz": 12.6, "highest_NQR_line_MHz": 6.3}, "Au": {"Vzz_1e21_V_per_m2": -2.75, "asymmetry": 0.0, "Vzz_axis": "along c (towards a neighbouring Ge)", "isotope": "197Au", "quadrupole_coupling_size_MHz": 36.4, "highest_NQR_line_MHz": 18.2}, "Ge1": {"Vzz_1e21_V_per_m2": -4.64, "asymmetry": 0.0, "isotope": "73Ge", "quadrupole_coupling_size_MHz": 22.0, "highest_NQR_line_MHz": 3.66}, "Ge2": {"Vzz_1e21_V_per_m2": -8.88, "asymmetry": 0.59, "isotope": "73Ge", "quadrupole_coupling_size_MHz": 42.1, "highest_NQR_line_MHz": 6.82}}}, "ground_state": {"method": "r²SCAN", "program": "dft", "energy_above_hull_meV_per_atom": 11, "magnetic_order": "none"}, "notes_on_the_results": {"notes": ["By Löwdin's projections in the DFT code, Au's d orbitals hold 9.53 electrons, and dxy + dx²−y² − (dxz + dyz)/2 − dz² is −0.04, with z along the axis of Vzz. These counts move charge from anions to cations, so they compare only between sites with like neighbours, and to about 0.03 electron. A positive imbalance makes Vzz more positive, but uneven p orbitals, which aren't counted, often outweigh it.", "The gradient at Au is less sure than the known error says. Those of linear gold(I) were 11 to 38% too small, and those of square-planar gold(III) up to 1.9 mm/s off, most of all where the measured one is near zero.", "At Ba, Ge1 and Ge2, a coarser mesh of k-points may change the gradient by up to a quarter, or by 0.04 × 10²¹ V/m² where it is small."]}, "run_times": {"this_property": ["r²SCAN single point with electric field gradients (5 atoms, 3,888 k-points): 71 s on 4 vCPUs (Intel Xeon).", "r²SCAN single point with electric field gradients on a coarser k-mesh as a check (5 atoms, 1,600 k-points): 33 s on 4 vCPUs (Intel Xeon).", "r²SCAN single point (5 atoms, 864 k-points): 21 s on 4 vCPUs (AMD EPYC).", "Together these used 8.3 vCPU-minutes."]}}